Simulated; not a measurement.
{"formula": "TlMnCl3", "space_group": "Pm-3m", "property": "the elastic constants, and the bulk, shear and Young's moduli", "method": {"name": "small strains, starting from the crystal as relaxed in vdW-DF3-opt2", "program": "VASP 6.6.1", "run_in": "vdW-DF3-opt2", "as_run": ["VASP strained the relaxed crystal, in vdW-DF3-opt2."], "in_general": "The cell is strained slightly along each independent direction, its atoms are relaxed, and the elastic constants are read from the stresses, in the ground state's own method and magnetic order. The moduli are Hill's means for a dense polycrystal at 0 K. They say how a perfect crystal gives at first, and nothing of when it yields or breaks. Our DFT code, VASP or ABINIT gives the forces and stresses, and our own scripts fit the constants to them. Outside our DFT code they also relax the atoms, and they correct VASP's stress for its cutoff."}, "notes": ["VASP strained the relaxed crystal, in vdW-DF3-opt2."], "structure": {"cell": {"a": 4.952}, "sites": [["Tl", "1a", 0, 0, 0], ["Mn", "1b", 0.5, 0.5, 0.5], ["Cl", "3c", 0, 0.5, 0.5]], "relaxed_in": "vdW-DF3-opt2", "starting_structure": "a calculated one from the Materials Project"}, "values": {"bulk_modulus_in_GPa": 40, "shear_modulus_in_GPa": 19, "Young's_modulus_in_GPa": 50}, "notes_on_the_results": {"notes": ["Elastic constants in GPa (atoms relaxed under strains of about 1%): C₁₁ = 67.8, C₁₂ = 25.7, C₄₄ = 18.0.", "A polycrystal, by Hill's mean: bulk modulus 39.7 GPa, shear modulus 19.2 GPa, Young's modulus 49.6 GPa, Poisson's ratio 0.29."]}, "run_times": {"this_calculation": ["The learned potential PET-OMat, finite-difference Hessian to precondition DFT's relaxation, 3 runs (10 atoms): 1 s each on 4 vCPUs (AMD EPYC), summing to 3 s.", "VASP, vdW-DF3-opt2 relaxation in a fixed cell for the elastic constants, 3 runs (10 atoms, 4×4×4 k-mesh, spin-polarised, 1 step): 88 s to 2.3 min each on 16 vCPUs, summing to 5.9 min.", "Together these used 95 vCPU-minutes."]}}